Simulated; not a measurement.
{"formula": "CaSe", "space_group": "Fm-3m", "property": "the band gap in LAK, TASK, mTASK or HLE17, semilocal stand-ins for a hybrid", "method": {"name": "a meta-GGA made for gaps, starting from the crystal as relaxed in r²SCAN+rVV10", "program": "VASP 6.6.1", "settings": {"functional": "HLE17"}, "run_in": "HLE17", "in_general": "Each meta-GGA is self-consistent on the ground state's structure and magnetic order, without spin–orbit coupling. In our tests against measured gaps, mean errors for s–p semiconductors and wide-gap insulators were: TASK +0.1 and −0.5 eV, mTASK +0.4 and +0.5, LAK −0.2 and −2.4, HLE17 −0.3 and −1.7, and r²SCAN −0.6 and −2.5. All were low for oxides with empty d shells, and TASK averaged −0.7 in oxides and fluorides. VASP gives the levels, and our own scripts find the band edges. Any check in GPAW calls Libxc through a wrapper of our own for LAK and HLE17, and makes some of its PAW files afresh.", "caveats": ["HLE17's authors scaled its exchange and correlation empirically, partly to match semiconductors' measured band gaps, and this crystal may have been among those used."]}, "structure": {"cell": {"a": 5.909}, "sites": [["Ca", "4a", 0, 0, 0], ["Se", "4b", 0.5, 0.5, 0.5]], "relaxed_in": "r²SCAN+rVV10", "starting_structure": "a measured one from the Crystallography Open Database"}, "values": {"band_gap_in_HLE17_in_eV": 2.81, "excess_of_the_least_direct_gap_over_the_band_gap_in_HLE17_in_eV": 0.83}, "notes_on_the_results": {"notes": ["Band gap in HLE17, by VASP, on the structure that r²SCAN+rVV10 gave: 2.81 eV, indirect, from Γ to X. The least direct gap is 3.64 eV, at X.", "Band gap in r²SCAN+rVV10 itself, by our DFT code in the ground state: 2.45 eV, indirect, from Γ to X."]}, "run_times": {"this_calculation": ["VASP, HLE17 ground state and band-edge search (2 atoms, 6×6×6 k-mesh): 32 s on 16 vCPUs (AMD EPYC)."]}}